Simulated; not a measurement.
{"series": "Responses to fields and strains: GaN with 12 X on cation sites and 12 Ge on cation sites, in a cell of 48 formula units, stress-free", "what_changes": "the element X", "about": "These values are gathered from the members' own records, and the series may have further members that aren't given here. A pair of members is compared in the methods that have both. The methods disagree on it if two put it in opposite orders, each by more than any stated margin, and it's otherwise too close to tell if one is within that margin. Signs are counted likewise. A percentage is null where the mean size is within the margin. Agreement between methods doesn't show that they're right.", "quantities": [{"quantity": "the wurtzite phase's static permittivity along c", "methods_and_checks": ["DFT, for one domain at 0 K, from structures that the learned potential PET-MAD proposed. Each functional has its own relaxations. Against measurements, the static permittivity of stress-free cells in r²SCAN+rVV10 had errors of +0 to +1% (2 values) in GaN."], "members": [{"member": "Be", "r²SCAN+rVV10": 11.0, "r²SCAN": 11.09, "PBEsol": 11.63, "LDA": 11.18, "HSE06": 10.76}, {"member": "Mg", "r²SCAN+rVV10": 10.51, "r²SCAN": 10.59, "PBEsol": 11.31, "LDA": 10.83, "HSE06": 10.23}, {"member": "Ca", "r²SCAN+rVV10": 12.1, "r²SCAN": 12.21, "PBEsol": 12.91, "LDA": 12.41, "HSE06": 11.65}, {"member": "Sr", "note": "Its own record lists a doubt. In r²SCAN+rVV10, r²SCAN and LDA the wurtzite phase's gap is under 0.6 eV, where a functional's error in the gap can weigh heavily on the responses.", "r²SCAN+rVV10": 13.87, "r²SCAN": 14.05, "LDA": 14.22, "HSE06": 13.4}, {"member": "Zn", "r²SCAN+rVV10": 11.29, "r²SCAN": 11.4, "PBEsol": 12.26, "LDA": 11.63, "HSE06": 10.83}], "agreement": {"margin": 0.05, "all methods": {"on_each_member's_sign": {"agree": 5, "disagree": 0}, "on_each_pair's_order": {"agree": 10, "disagree": 0}}, "r²SCAN against r²SCAN+rVV10": {"on_each_member's_sign": {"agree": 5, "disagree": 0}, "on_each_pair's_order": {"agree": 10, "disagree": 0}, "mean_difference": 0.114, "mean_absolute_difference_as_percent_of_the_mean_size": 1.0, "mean_absolute_difference_in_changes_between_members_as_percent_of_their_mean_size": 2.8}, "LDA against r²SCAN+rVV10": {"on_each_member's_sign": {"agree": 5, "disagree": 0}, "on_each_pair's_order": {"agree": 10, "disagree": 0}, "mean_difference": 0.3, "mean_absolute_difference_as_percent_of_the_mean_size": 2.6, "mean_absolute_difference_in_changes_between_members_as_percent_of_their_mean_size": 4.7}, "HSE06 against r²SCAN+rVV10": {"on_each_member's_sign": {"agree": 5, "disagree": 0}, "on_each_pair's_order": {"agree": 10, "disagree": 0}, "mean_difference": -0.38, "mean_absolute_difference_as_percent_of_the_mean_size": 3.2, "mean_absolute_difference_in_changes_between_members_as_percent_of_their_mean_size": 8.2}, "PBEsol against r²SCAN+rVV10": {"on_each_member's_sign": {"agree": 4, "disagree": 0}, "on_each_pair's_order": {"agree": 6, "disagree": 0}, "mean_difference": 0.803, "mean_absolute_difference_as_percent_of_the_mean_size": 7.1, "mean_absolute_difference_in_changes_between_members_as_percent_of_their_mean_size": 20.4}}}, {"quantity": "the wurtzite phase's e33, in C/m²", "methods_and_checks": ["DFT, for one domain at 0 K, from structures that the learned potential PET-MAD proposed. Each functional has its own relaxations. This quantity wasn't checked against measurements in GaN."], "members": [{"member": "Be", "r²SCAN+rVV10": 0.53, "r²SCAN": 0.45, "PBEsol": 0.55, "LDA": 0.62, "HSE06": 0.52}, {"member": "Mg", "r²SCAN+rVV10": 0.95, "r²SCAN": 0.89, "PBEsol": 0.93, "LDA": 1.0, "HSE06": 0.93}, {"member": "Ca", "r²SCAN+rVV10": 1.12, "r²SCAN": 1.05, "PBEsol": 1.08, "LDA": 1.17, "HSE06": 1.05}, {"member": "Sr", "note": "Its own record lists a doubt. In r²SCAN+rVV10, r²SCAN and LDA the wurtzite phase's gap is under 0.6 eV, where a functional's error in the gap can weigh heavily on the responses.", "r²SCAN+rVV10": 0.86, "r²SCAN": 0.77, "LDA": 0.91, "HSE06": 0.82}, {"member": "Zn", "r²SCAN+rVV10": 0.7, "r²SCAN": 0.63, "PBEsol": 0.66, "LDA": 0.72, "HSE06": 0.67}], "agreement": {"margin": 0.015, "all methods": {"on_each_member's_sign": {"agree": 5, "disagree": 0}, "on_each_pair's_order": {"agree": 10, "disagree": 0}}, "r²SCAN against r²SCAN+rVV10": {"on_each_member's_sign": {"agree": 5, "disagree": 0}, "on_each_pair's_order": {"agree": 10, "disagree": 0}, "mean_difference": -0.074, "mean_absolute_difference_as_percent_of_the_mean_size": 8.9, "mean_absolute_difference_in_changes_between_members_as_percent_of_their_mean_size": 4.9}, "LDA against r²SCAN+rVV10": {"on_each_member's_sign": {"agree": 5, "disagree": 0}, "on_each_pair's_order": {"agree": 10, "disagree": 0}, "mean_difference": 0.052, "mean_absolute_difference_as_percent_of_the_mean_size": 6.2, "mean_absolute_difference_in_changes_between_members_as_percent_of_their_mean_size": 9.8}, "HSE06 against r²SCAN+rVV10": {"on_each_member's_sign": {"agree": 5, "disagree": 0}, "on_each_pair's_order": {"agree": 10, "disagree": 0}, "mean_difference": -0.034, "mean_absolute_difference_as_percent_of_the_mean_size": 4.1, "mean_absolute_difference_in_changes_between_members_as_percent_of_their_mean_size": 9.8}, "PBEsol against r²SCAN+rVV10": {"on_each_member's_sign": {"agree": 4, "disagree": 0}, "on_each_pair's_order": {"agree": 6, "disagree": 0}, "mean_difference": -0.02, "mean_absolute_difference_as_percent_of_the_mean_size": 3.6, "mean_absolute_difference_in_changes_between_members_as_percent_of_their_mean_size": 9.9}}}, {"quantity": "the wurtzite phase's d33 with its plane clamped, in pm/V", "methods_and_checks": ["DFT, for one domain at 0 K, from structures that the learned potential PET-MAD proposed. Each functional has its own relaxations. This quantity wasn't checked against measurements in GaN."], "members": [{"member": "Be", "r²SCAN+rVV10": 1.27, "r²SCAN": 1.11, "PBEsol": 1.4, "LDA": 1.49, "HSE06": 1.27}, {"member": "Mg", "r²SCAN+rVV10": 2.87, "r²SCAN": 2.71, "PBEsol": 2.99, "LDA": 3.01, "HSE06": 2.81}, {"member": "Ca", "r²SCAN+rVV10": 4.65, "r²SCAN": 4.39, "PBEsol": 4.78, "LDA": 4.87, "HSE06": 4.29}, {"member": "Sr", "note": "Its own record lists a doubt. In r²SCAN+rVV10, r²SCAN and LDA the wurtzite phase's gap is under 0.6 eV, where a functional's error in the gap can weigh heavily on the responses.", "r²SCAN+rVV10": 3.8, "r²SCAN": 3.44, "LDA": 3.98, "HSE06": 3.54}, {"member": "Zn", "r²SCAN+rVV10": 1.84, "r²SCAN": 1.69, "PBEsol": 1.84, "LDA": 1.88, "HSE06": 1.8}], "agreement": {"margin": 0.05, "all methods": {"on_each_member's_sign": {"agree": 5, "disagree": 0}, "on_each_pair's_order": {"agree": 10, "disagree": 0}}, "r²SCAN against r²SCAN+rVV10": {"on_each_member's_sign": {"agree": 5, "disagree": 0}, "on_each_pair's_order": {"agree": 10, "disagree": 0}, "mean_difference": -0.218, "mean_absolute_difference_as_percent_of_the_mean_size": 7.6, "mean_absolute_difference_in_changes_between_members_as_percent_of_their_mean_size": 6.0}, "LDA against r²SCAN+rVV10": {"on_each_member's_sign": {"agree": 5, "disagree": 0}, "on_each_pair's_order": {"agree": 10, "disagree": 0}, "mean_difference": 0.16, "mean_absolute_difference_as_percent_of_the_mean_size": 5.5, "mean_absolute_difference_in_changes_between_members_as_percent_of_their_mean_size": 5.0}, "HSE06 against r²SCAN+rVV10": {"on_each_member's_sign": {"agree": 5, "disagree": 0}, "on_each_pair's_order": {"agree": 10, "disagree": 0}, "mean_difference": -0.144, "mean_absolute_difference_as_percent_of_the_mean_size": 5.0, "mean_absolute_difference_in_changes_between_members_as_percent_of_their_mean_size": 10.8}, "PBEsol against r²SCAN+rVV10": {"on_each_member's_sign": {"agree": 4, "disagree": 0}, "on_each_pair's_order": {"agree": 6, "disagree": 0}, "mean_difference": 0.095, "mean_absolute_difference_as_percent_of_the_mean_size": 3.6, "mean_absolute_difference_in_changes_between_members_as_percent_of_their_mean_size": 3.6}}}, {"quantity": "the wurtzite phase's thickness coupling kt², in %", "methods_and_checks": ["DFT, for one domain at 0 K, from structures that the learned potential PET-MAD proposed. Each functional has its own relaxations. This quantity wasn't checked against measurements in GaN."], "members": [{"member": "Be", "r²SCAN+rVV10": 0.7, "r²SCAN": 0.5, "PBEsol": 0.7, "LDA": 0.9, "HSE06": 0.7}, {"member": "Mg", "r²SCAN+rVV10": 2.9, "r²SCAN": 2.5, "PBEsol": 2.7, "LDA": 3.0, "HSE06": 2.8}, {"member": "Ca", "r²SCAN+rVV10": 4.6, "r²SCAN": 4.1, "PBEsol": 4.3, "LDA": 4.9, "HSE06": 4.2}, {"member": "Sr", "note": "Its own record lists a doubt. In r²SCAN+rVV10, r²SCAN and LDA the wurtzite phase's gap is under 0.6 eV, where a functional's error in the gap can weigh heavily on the responses.", "r²SCAN+rVV10": 2.6, "r²SCAN": 2.1, "LDA": 2.8, "HSE06": 2.4}, {"member": "Zn", "r²SCAN+rVV10": 1.3, "r²SCAN": 1.0, "PBEsol": 1.1, "LDA": 1.3, "HSE06": 1.2}], "agreement": {"margin": 0.15, "all methods": {"on_each_member's_sign": {"agree": 5, "disagree": 0}, "on_each_pair's_order": {"agree": 10, "disagree": 0}}, "r²SCAN against r²SCAN+rVV10": {"on_each_member's_sign": {"agree": 5, "disagree": 0}, "on_each_pair's_order": {"agree": 10, "disagree": 0}, "mean_difference": -0.38, "mean_absolute_difference_as_percent_of_the_mean_size": 15.7, "mean_absolute_difference_in_changes_between_members_as_percent_of_their_mean_size": 8.5}, "LDA against r²SCAN+rVV10": {"on_each_member's_sign": {"agree": 5, "disagree": 0}, "on_each_pair's_order": {"agree": 10, "disagree": 0}, "mean_difference": 0.16, "mean_absolute_difference_as_percent_of_the_mean_size": 6.6, "mean_absolute_difference_in_changes_between_members_as_percent_of_their_mean_size": 7.4}, "HSE06 against r²SCAN+rVV10": {"on_each_member's_sign": {"agree": 5, "disagree": 0}, "on_each_pair's_order": {"agree": 10, "disagree": 0}, "mean_difference": -0.16, "mean_absolute_difference_as_percent_of_the_mean_size": 6.6, "mean_absolute_difference_in_changes_between_members_as_percent_of_their_mean_size": 9.6}, "PBEsol against r²SCAN+rVV10": {"on_each_member's_sign": {"agree": 4, "disagree": 0}, "on_each_pair's_order": {"agree": 6, "disagree": 0}, "mean_difference": -0.175, "mean_absolute_difference_as_percent_of_the_mean_size": 7.4, "mean_absolute_difference_in_changes_between_members_as_percent_of_their_mean_size": 6.8}}}, {"quantity": "the wurtzite phase's C33, in GPa", "methods_and_checks": ["DFT, for one domain at 0 K, from structures that the learned potential PET-MAD proposed. Each functional has its own relaxations. Against measurements, the stiffness of stress-free cells in r²SCAN+rVV10 had errors of −2 to +5% (5 values) in GaN."], "members": [{"member": "Be", "r²SCAN+rVV10": 412.0, "r²SCAN": 406.0, "PBEsol": 391.0, "LDA": 417.0, "HSE06": 409.0}, {"member": "Mg", "r²SCAN+rVV10": 331.0, "r²SCAN": 328.0, "PBEsol": 310.0, "LDA": 331.0, "HSE06": 332.0}, {"member": "Ca", "r²SCAN+rVV10": 240.0, "r²SCAN": 238.0, "PBEsol": 227.0, "LDA": 241.0, "HSE06": 245.0}, {"member": "Sr", "note": "Its own record lists a doubt. In r²SCAN+rVV10, r²SCAN and LDA the wurtzite phase's gap is under 0.6 eV, where a functional's error in the gap can weigh heavily on the responses.", "r²SCAN+rVV10": 227.0, "r²SCAN": 225.0, "LDA": 228.0, "HSE06": 231.0}, {"member": "Zn", "r²SCAN+rVV10": 377.0, "r²SCAN": 372.0, "PBEsol": 357.0, "LDA": 385.0, "HSE06": 373.0}], "agreement": {"margin": 1.5, "all methods": {"on_each_member's_sign": {"agree": 5, "disagree": 0}, "on_each_pair's_order": {"agree": 10, "disagree": 0}}, "r²SCAN against r²SCAN+rVV10": {"on_each_member's_sign": {"agree": 5, "disagree": 0}, "on_each_pair's_order": {"agree": 10, "disagree": 0}, "mean_difference": -3.6, "mean_absolute_difference_as_percent_of_the_mean_size": 1.1, "mean_absolute_difference_in_changes_between_members_as_percent_of_their_mean_size": 2.2}, "LDA against r²SCAN+rVV10": {"on_each_member's_sign": {"agree": 5, "disagree": 0}, "on_each_pair's_order": {"agree": 10, "disagree": 0}, "mean_difference": 3.0, "mean_absolute_difference_as_percent_of_the_mean_size": 0.9, "mean_absolute_difference_in_changes_between_members_as_percent_of_their_mean_size": 3.9}, "HSE06 against r²SCAN+rVV10": {"on_each_member's_sign": {"agree": 5, "disagree": 0}, "on_each_pair's_order": {"agree": 10, "disagree": 0}, "mean_difference": 0.6, "mean_absolute_difference_as_percent_of_the_mean_size": 1.1, "mean_absolute_difference_in_changes_between_members_as_percent_of_their_mean_size": 4.9}, "PBEsol against r²SCAN+rVV10": {"on_each_member's_sign": {"agree": 4, "disagree": 0}, "on_each_pair's_order": {"agree": 6, "disagree": 0}, "mean_difference": -18.8, "mean_absolute_difference_as_percent_of_the_mean_size": 5.5, "mean_absolute_difference_in_changes_between_members_as_percent_of_their_mean_size": 4.4}}}]}